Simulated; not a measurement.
{"formula": "BaSnV2O8", "space_group": "P-3", "property": "effective masses", "method": {"name": "r²SCAN without spin–orbit coupling or phonons, as the bare bands' conductivity masses, averaged over each edge's carriers at 300 K", "program": "The DFT code and BoltzTraP2 26.3.1"}, "notes": ["A carrier's mass is the harmonic mean over directions.", "The distance to the next band is the least at one k-point, among the states within 0.1 eV of the edge.", "Coordinates of k are in the reciprocal axes of the conventional cell.", "The remaining notes are on the crystal's structure and ground state.", "In our tests on thirteen oxides of pentavalent V, the gap in r²SCAN was from 13% narrower than the measured one to 30% wider, and more often wider."], "caution": "Some of these results are doubtful; see the notes after them.", "values": {"electron_mass_mₑ": 3.8, "electron_masses_by_direction_mₑ": {"in the ab plane": 3.0, "along c": 7.9}, "electron_density_of_states_mass_mₑ": 5.3, "effective_density_of_conduction_states_at_300_K_per_cm3": 3.1e+20, "conduction_bottom_at": "near k = (0.65, −0.33, 0.25)", "distance_to_the_next_conduction_band_eV": 0.34, "hole_mass_mₑ": 3.3, "hole_masses_by_direction_mₑ": {"in the ab plane": 3.5, "along c": 3.0}, "hole_density_of_states_mass_mₑ": 12, "effective_density_of_valence_states_at_300_K_per_cm3": 1.1e+21, "valence_top_at": "M", "distance_to_the_next_valence_band_eV": 0.0}, "structure": {"cell": {"a": 5.385, "c": 7.417}, "sites": [["Ba", "1a", 0, 0, 0], ["Sn", "1b", 0, 0, 0.5], ["V", "2d", "1/3", "2/3", 0.261], ["O", "2d", "1/3", "2/3", 0.0391], ["O", "6g", 0.0779, 0.3257, 0.3277]], "relaxed_in": "r²SCAN", "starting_structure": "a calculated one from the Alexandria database"}, "ground_state": {"method": "r²SCAN", "program": "dft", "energy_above_hull_meV_per_atom": 9, "magnetic_order": "none"}, "notes_on_the_results": {"notes": ["The remaining notes are on the crystal's structure and ground state.", "The crystal lies 9 meV per atom above another structure of this formula, one from our own calculations in space group C2/m."], "on_the_method": {"known_error": "We have no test on bands as narrow as its electrons' and holes', whose masses depend strongly on the functional, and whose real carriers often hop as small polarons."}}, "run_times": {"this_property": ["r²SCAN single point with band energies, 3 runs (12 atoms, 48 k-points): from 5 s (bands at 2 k-points) to 15 s (bands at 52 k-points) on 4 vCPUs (AMD EPYC), summing to 29 s.", "r²SCAN single point with band energies, 4 runs (12 atoms, 48 k-points): from 13 s to 20 s (both of those: bands at 320 k-points) on 16 vCPUs (AMD EPYC), summing to 62 s.", "BoltzTraP2, band interpolation and Boltzmann transport (12 atoms, 8 bands, 594 irreducible k-points): 30 s on 4 vCPUs (Intel Xeon).", "Together these used 20 vCPU-minutes."]}}